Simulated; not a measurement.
{"formula": "La3Pt", "space_group": "Pnma", "property": "optical response and colour of a metal", "method": {"name": "r²SCAN", "program": "dft", "known_error": "In our tests on 21 metals, its reflectance near 633 nm missed the measured one by 4 percentage points in the median, but by 19 to 28 in copper, TiN and AuAl₂, and in an earlier test by 38 in VN."}, "notes": ["The spectrum is that of independent particles, without local fields or spin–orbit coupling. The free electrons' damping isn't calculated, but taken as 0.1 eV. The transitions between bands are smeared by 0.1 eV, and their lifetimes, which would smooth peaks and dips, are left out.", "A reflectance is a flat surface's at normal incidence, and the colour is that of its mirror reflection in daylight. They and ε are means over polarisations. The film is free-standing and has that mean ε, and the sunlight is AM1.5G. The sphere is far smaller than the wavelength, and a value for a range is a mean over photon energy.", "r²SCAN misplaces the f levels of La, so the transitions from or to them are unreliable.", "The lowest plasmon is taken as the first energy at which ε₁ rises through zero with an ε₂ under 2, or under 5 if that zero is sharp. The strongest peak of energy loss can lie far higher. Over 8 eV ε₁ often grazes zero, so the plasmon can be many eV wide, and another zero could have counted. Its energy hasn't been tested against measurement."], "values": {"unscreened_plasma_energy_of_free_electrons_eV": 2.1, "least_unscreened_plasma_energy_over_polarisations_eV": 2.02, "polarisation_of_plasmon_and_onset": "none, as they are those of the mean ε", "lowest_plasmon_eV": 10.85, "interband_onset_eV": null, "reflectance_percent": {"450 nm": 56, "550 nm": 66, "633 nm": 68, "650 nm": 68}, "permittivity_at_633_nm": {"ε1": -12, "ε2": 18}, "interband_ε2": {"0.5 eV": 102, "0.75 eV": 70, "1 eV": 51, "1.25 eV": 40, "1.5 eV": 30, "2 eV": 17, "3 eV": 6.6, "5 eV": 6.0}, "plasmonic_quality_−ε1/ε2_at_633_nm": 0.71, "colour_CIELAB": {"L*": 85, "a*": -2, "b*": 8, "C*": 8}, "sunlight_absorbed_by_an_opaque_piece_percent": 34, "daylight_through_a_10_nm_film_percent": 29, "width_of_hyperbolic_range_eV": 0.0, "absorption_of_a_small_sphere_in_water_um2_per_um3": {"400 to 700 nm": 25, "700 to 1350 nm": 3.9}, "mean_interband_ε2_from_800_to_2500_nm": 55}, "structure": {"cell": {"a": 7.332, "b": 10.334, "c": 6.804}, "sites": [["La", "4c", 0.0259, 0.25, 0.1448], ["La", "8d", 0.1668, 0.0629, 0.6753], ["Pt", "4c", 0.3744, 0.25, 0.9298]], "relaxed_in": "r²SCAN", "starting_structure": "a calculated one from the Open Quantum Materials Database"}, "ground_state": {"method": "r²SCAN", "program": "dft", "energy_above_hull_meV_per_atom": 9, "magnetic_order": "none"}, "notes_on_the_results": {"notes": ["The free electrons' plasma energy is 2.10 eV (2.1 along a, 2.1 along b and 2.0 along c). The mean ε₁ first rises through zero at 3.41 eV, but with an ε₂ of 6.3 that is too damped to count as a plasmon. The lowest zero that is sharp, or has little loss, is the plasmon at 10.85 eV.", "Up to 8 eV, the mean ε₂ of the transitions between bands has a local peak of 8.8 at 4.0 eV. It is already over 1 at 0.3 eV, the lowest energy that is looked at, so no onset is given. A clear window, in which it stays under 1 just above the plasmon, is looked for only where the plasmon lies under 5 eV.", "At 633 nm, depending on the polarisation, it reflects 70% along a, 69% along b and 66% along c, a contrast of 4 points.", "Between 0.5 and 5 eV, a small sphere of it in water absorbs with its most prominent peak at 3.16 eV, where its cross-section for each volume is 54 μm² per μm³ and ε is −2.3 + 5.5i for the polarisation that absorbs most. By 5 eV that cross-section has risen further, to 87. The sphere's plasmon needs ε₁ near −3.5 and a small ε₂.", "From 3.60 eV to 3.99 eV, ε₁ is negative for one polarisation and positive for another, and that is the widest of several such stretches. But to count as hyperbolic it has to be larger in size than ε₂ in both, and no such range is 0.05 eV wide. Within that stretch it comes nearest at 3.76 eV, where ε is −0.08 + 8.5i along a, 1.6 + 7.8i along b and −1.0 + 8.0i along c."]}, "run_times": {"this_property": ["r²SCAN single point with independent-particle optics (16 atoms, 120 k-points, 60-point k-mesh for the optics, 405 bands, k·p interpolation between the k-points): 2.0 min on 16 vCPUs (Intel Xeon)."]}}